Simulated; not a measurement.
{"formula": "La(HCO2)3", "space_group": "R3m", "property": "Bader charges", "method": {"name": "r²SCAN, with Bader's analysis of the density", "program": "our DFT code", "known_error": "In our tests on over 100 crystals, our DFT code's and VASP's mean charges of an element differed by 0.01 e in the median, and by about 0.3 e at most, in perchlorates, where our DFT code's match a calculation with all the electrons."}, "notes": ["A Bader charge is not an oxidation state: in a salt it's usually smaller, and in an alloy it also counts how the atoms share the space.", "Our own script averages the atoms' charges, and gives any maximum of the density on a bond between two like atoms of a non-metal or metalloid to those atoms.", "The remaining notes are on the crystal's structure and ground state.", "The gap in r²SCAN is typically 20 to 30% too narrow, by our tests."], "values": {"mean_charges_e": {"La": 2.34, "H": 0.11, "C": 1.69, "O": -1.29}, "mean_basin_volumes_Å3": {"La": 18.1, "H": 5.0, "C": 6.0, "O": 14.6}}, "structure": {"cell": {"a": 10.729, "c": 4.171}, "sites": [["La", "3a", 0, 0, 0], ["H", "9b", 0.1616, 0.8384, 0.4569], ["C", "9b", 0.1805, 0.8195, 0.2071], ["O", "9b", 0.135, 0.865, 0.9861], ["O", "9b", 0.248, 0.752, 0.1638]], "relaxed_in": "r²SCAN", "starting_structure": "a calculated one from the Materials Project"}, "ground_state": {"method": "r²SCAN", "program": "our DFT code", "energy_above_hull_meV_per_atom": 123, "magnetic_order": "none"}, "run_times": {"this_property": ["Our DFT code, r²SCAN single point with Bader charges (13 atoms, 320 k-points): 16 s on 4 vCPUs (AMD EPYC)."]}}